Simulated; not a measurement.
{"reaction": "Ru(cod)(CO)3 → Ru(cod)(CO)2 + CO", "what": "Loss of CO from tricarbonyl(1,5-cyclooctadiene)ruthenium as a neutral molecule, in the gas", "ligands": {"cod": "1,5-cyclooctadiene", "CO": "carbonyl"}, "about": "Each species is calculated as one uncharged molecule in vacuum, in its lowest form found, whatever its form in a real solid, liquid or vapour. Molecules are chosen to fill series, and some have never been made.", "series": ["Loss of CO from Ru(CO)3Z (Z neutral) as a neutral molecule, in the gas"], "method": {"program": "The DFT code, in Gaussian basis sets, with all electrons and scalar relativity (X2C).", "structures": "Shapes, conformers and spins were searched with the learned potential OrbMol-v2. The lowest few of each spin were then relaxed in PBE0-D3(BJ), which also gave the harmonic vibrations. That used x2c-TZVPPall on C and H, and the energies' basis on other atoms.", "energies": "Single points on those structures, each with a search for lower electronic states, in x2c-TZVPPall (quadruple zeta from K on) with added diffuse functions, and with no counterpoise correction. Open shells are unrestricted, and so is a singlet where that lowers it. Each species has the spin that is lowest in ωB97M-V, which is the main method. ωB97M(2) is a double hybrid. Its second-order term can fail badly for a partly filled d shell, above all in the first row.", "CCSD(T)": "On restricted Hartree–Fock orbitals, in x2c-TZVPPall, plus MP2's change on going to x2c-QZVPPall with added diffuse functions. Hf to Hg instead have cc-pwCVTZ-PP and cc-pwCVQZ-PP, with core potentials. The valence is correlated, with any shells just under it, and the rest is frozen. It isn't extrapolated to a complete basis.", "thermal_terms": "An ideal gas at 1 bar, of rigid rotors with PBE0-D3(BJ)'s unscaled harmonic vibrations. The entropy of modes under about 100 cm⁻¹ is damped by Grimme's formula. Only one conformer counts, so entropies and free energies of floppy molecules are rough. All the methods share these terms, and the spin–orbit shift.", "charges_and_bond_orders": "Intrinsic charges and spin populations come from the DFT code's own form of intrinsic atomic orbitals, and bond orders are Wiberg–Mayer indices in similar orbitals.", "spin_orbit_coupling": "Its shift is that of self-consistent two-component PBE0, in a triple-zeta basis with spin–orbit core potentials on heavy atoms. A light degenerate radical has its first-order lowering instead, and a free F, Cl or Br atom has its hydride's shift plus that lowering (an atom's from the DFT code's built-in PBE atom)."}, "check_against_measurements": "On 25 measured binding enthalpies of neutral ligands (mostly CO on transition metals, and amines and ethers on group 13), ωB97M-V is off by a mean of 13 kJ/mol (12%), and misses the marks that were set beforehand. Its changes between like molecules are 52% off, and 23 of the 27 clear ones have the right sign. The other methods' mean errors are PBE0-D3(BJ) 14% (a miss), r²SCAN-D4 17% (a miss), ωB97M(2) 27% (a miss), CCSD(T) 9.9% on 18. CCSD(T)'s leaves out 2 cases with a free Cu atom or opposed spins, withheld by a rule made after this check showed that such values can be far off.", "check_of_the_search": "Of 139 random reactions that were searched again, with 2.5 times the effort and other random starts, 0 of 263 species and 2 of 32 saddles came out over 4 kJ/mol lower. The largest fall in a barrier was 41 kJ/mol (13%). The reaction enthalpies moved by a mean of 0.1 kJ/mol (0.04%). That leaves out 1 whose repeat hadn't ended.", "products_less_reactants": {"enthalpy_at_298_K_kJ_per_mol": {"ωB97M-V": 134.8, "PBE0-D3(BJ)": 149.3, "r²SCAN-D4": 149.2, "ωB97M(2)": 143.8, "CCSD(T)": 132.3}, "agreement": "The 5 values agree on its sign. They span 17 kJ/mol, or 13% of ωB97M-V's.", "its_parts_kJ_per_mol": {"ωB97M-V electronic energy": 142.9, "spin–orbit shift": -0.1, "PBE0-D3(BJ) zero-point energy": -10.9, "heating to 298 K": 2.9}, "PBE0-D3(BJ)_entropy_at_298_K_J_per_mol_K": 152, "ωB97M-V_Gibbs_energy_at_1_bar_kJ_per_mol": {"298 K": 90, "500 K": 58, "700 K": 27}, "D3(BJ)_dispersion's_part_of_PBE0's_value_kJ_per_mol": 12.8}, "the_broken_bond_in_PBE0-D3(BJ)": {"ligand": "CO", "distances_Å": {"Ru–C": 1.922}, "bond_order": 0.82, "relaxed_force_constant_N_per_m": 249, "ligand's_intrinsic_charge_e": -0.14, "ligand's_Bader_charge_e": -0.2, "electronic_energy_to_part_the_unrelaxed_fragments_kJ_per_mol": 190, "their_relaxation_afterwards_kJ_per_mol": {"the rest": -30, "the ligand": -2}}, "ceilings_on_the_rate": {"method": "A rough ceiling, as no path was searched: the equilibrium constant, times the rate at which the two products would rejoin if every collision of hard spheres 5 Å across did so, and at most kT/h. A barrier to rejoining, a change of spin or the need to line up makes the real rate lower, perhaps by powers of ten. It's the forward rate alone, in the high-pressure limit, so a small molecule at a reactor's pressure can be far slower, and a surface far faster. The rates aren't checked against measurements, and an error of 10 kJ/mol changes one 8-fold at 300 °C. The methods share their entropies, whose error can be tenfold too, and isn't in the spread.", "200 °C": {"log10_of_the_rate_per_s": {"ωB97M-V": 3.0, "PBE0-D3(BJ)": 1.4, "r²SCAN-D4": 1.4, "ωB97M(2)": 2.0, "CCSD(T)": 3.3}, "spread_across_methods_in_powers_of_ten": 1.9, "in_ωB97M-V": {"set_by": "the products' parting", "ΔH_kJ_per_mol": 134, "log10_of_the_prefactor_of_exp(−ΔH/RT)_per_s": 17.8}}, "300 °C": {"log10_of_the_rate_per_s": {"ωB97M-V": 5.6, "PBE0-D3(BJ)": 4.3, "r²SCAN-D4": 4.3, "ωB97M(2)": 4.8, "CCSD(T)": 5.8}, "spread_across_methods_in_powers_of_ten": 1.5, "in_ωB97M-V": {"set_by": "the products' parting", "ΔH_kJ_per_mol": 133, "log10_of_the_prefactor_of_exp(−ΔH/RT)_per_s": 17.7}}, "400 °C": {"log10_of_the_rate_per_s": {"ωB97M-V": 7.4, "PBE0-D3(BJ)": 6.3, "r²SCAN-D4": 6.3, "ωB97M(2)": 6.7, "CCSD(T)": 7.6}, "spread_across_methods_in_powers_of_ten": 1.3, "in_ωB97M-V": {"set_by": "the products' parting", "ΔH_kJ_per_mol": 132, "log10_of_the_prefactor_of_exp(−ΔH/RT)_per_s": 17.7}}}, "species": [{"species": "Ru(cod)(CO)3", "name": "tricarbonyl(1,5-cyclooctadiene)ruthenium", "formula": "C11H12O3Ru", "spin": "singlet", "spins_tried": ["singlet", "triplet"], "starts_relaxed": {"by the learned potential": 30, "by DFT, until clearly higher": 3}, "in_PBE0-D3(BJ)": {"bonds_to_the_centre": [{"ligand": "cod", "count": 1, "binds": "by 4 of its 4 possible donor atoms", "distances_Å": {"Ru–C": [2.204, 2.21, 2.313, 2.321]}, "sum_of_those_bonds'_orders": 1.39, "ligand's_intrinsic_charge_e": -0.28}, {"ligand": "CO", "count": 1, "distances_Å": {"Ru–C": 1.875}, "bond_order": 0.99, "relaxed_force_constant_N_per_m": 311, "ligand's_intrinsic_charge_e": -0.05}, {"ligand": "CO", "count": 2, "distances_Å": {"Ru–C": 1.922}, "bond_order": 0.82, "relaxed_force_constant_N_per_m": 249, "ligand's_intrinsic_charge_e": -0.14}], "angles_degrees": {"C–Ru–C": [92, 106], "C–Ru–cod": [115, 117, 130]}, "centre's_charge_e": {"intrinsic": 0.61, "Bader": 0.71}, "dipole_moment_D": 3.55, "highest_filled_level_eV": -6.11, "orbital_gap_eV": 5.32, "zero_point_energy_kJ_per_mol": 548.0, "entropy_at_298_K_J_per_mol_K": 512, "strongest_harmonic_infrared_bands_[cm⁻¹,km/mol]": [[532, 70], [609, 73], [2069, 1070], [2083, 737], [2141, 834]], "atoms_Å": "Ru 0.000 0.000 0.000; C 1.477 -2.650 -0.892; C 0.610 -2.248 -2.081; C -0.602 -1.439 -1.707; C -1.441 -1.703 -0.641; C -1.320 -2.921 0.245; C -0.509 -2.675 1.511; C 0.588 -1.660 1.325; C 1.486 -1.620 0.225; H 1.162 -3.616 -0.491; H 2.500 -2.800 -1.241; H 0.290 -3.128 -2.655; H 1.209 -1.644 -2.766; H -1.007 -0.820 -2.500; H -2.422 -1.243 -0.682; H -2.326 -3.251 0.512; H -0.886 -3.733 -0.341; H -0.097 -3.621 1.892; H -1.177 -2.301 2.290; H 0.980 -1.289 2.267; H 2.466 -1.208 0.439; C 1.030 1.075 1.140; O 1.685 1.685 1.846; C 0.504 1.021 -1.548; O 0.810 1.643 -2.456; C -1.629 0.780 0.646; O -2.599 1.244 1.033"}}, {"species": "Ru(cod)(CO)2", "name": "dicarbonyl(1,5-cyclooctadiene)ruthenium", "formula": "C10H12O2Ru", "spin": "singlet", "spins_tried": ["singlet", "triplet"], "starts_relaxed": {"by the learned potential": 30, "by DFT, until clearly higher": 4}, "in_PBE0-D3(BJ)": {"bonds_to_the_centre": [{"ligand": "cod", "count": 1, "binds": "by 4 of its 4 possible donor atoms", "distances_Å": {"Ru–C": [2.17, 2.209, 2.275, 2.34]}, "sum_of_those_bonds'_orders": 1.51, "ligand's_intrinsic_charge_e": -0.16}, {"ligand": "CO", "count": 1, "distances_Å": {"Ru–C": 1.864}, "bond_order": 1.1, "relaxed_force_constant_N_per_m": 285, "ligand's_intrinsic_charge_e": -0.06}, {"ligand": "CO", "count": 1, "distances_Å": {"Ru–C": 1.884}, "bond_order": 1.08, "relaxed_force_constant_N_per_m": 277, "ligand's_intrinsic_charge_e": -0.13}], "angles_degrees": {"C–Ru–C": [89], "C–Ru–cod": [125, 135]}, "centre's_charge_e": {"intrinsic": 0.35, "Bader": 0.58}, "dipole_moment_D": 3.99, "highest_filled_level_eV": -5.9, "orbital_gap_eV": 3.78, "zero_point_energy_kJ_per_mol": 523.7, "entropy_at_298_K_J_per_mol_K": 466, "strongest_harmonic_infrared_bands_[cm⁻¹,km/mol]": [[388, 38], [2040, 1065], [2101, 1194], [3011, 80], [3075, 49]], "atoms_Å": "Ru 0.000 0.000 0.000; C 2.636 1.496 0.182; C 2.631 0.866 1.577; C 1.548 -0.164 1.747; C 0.298 0.081 2.254; C -0.242 1.412 2.692; C 0.136 2.574 1.767; C 0.143 2.183 0.306; C 1.267 1.716 -0.397; H 3.190 2.444 0.204; H 3.180 0.841 -0.502; H 2.525 1.633 2.344; H 3.596 0.389 1.754; H 1.865 -1.198 1.686; H -0.286 -0.787 2.556; H 0.071 1.619 3.724; H -1.331 1.330 2.724; H -0.589 3.377 1.914; H 1.101 2.997 2.053; H -0.631 2.652 -0.296; H 1.286 1.900 -1.467; C -0.627 0.133 -1.751; O -0.987 0.242 -2.832; C 0.368 -1.823 -0.301; O 0.711 -2.898 -0.511"}}, {"species": "CO", "name": "carbon monoxide", "formula": "CO", "smiles": "[C-]#[O+]", "spin": "singlet"}], "run_times": ["search over shapes, conformers and spins, with the learned potential OrbMol-v2, 3 runs (2 to 27 atoms): 11 to 273 s each on 4 vCPUs (AMD EPYC, Intel Xeon).", "PBE0-D3(BJ) relaxations and vibrations, in the DFT code, 2 runs (25 to 27 atoms): 529 to 880 s each on 16 vCPUs (AMD EPYC).", "single points in four functionals, with PBE0's charges and bond orders, in the DFT code, 2 runs (25 to 27 atoms): 270 to 479 s each on 16 vCPUs (AMD EPYC).", "PBE0-D3(BJ) relaxations and vibrations, in the DFT code (2 atoms): 6 s on 4 vCPUs (AMD EPYC).", "single points in four functionals, with PBE0's charges and bond orders, in the DFT code (2 atoms): 9 s on 4 vCPUs (AMD EPYC).", "PBE0 single points without and with spin–orbit coupling, in the DFT code, 2 runs (25 to 27 atoms): 53 to 62 s each on 8 vCPUs (AMD EPYC).", "CCSD(T) in a triple-zeta basis, and MP2 in a quadruple-zeta one, in the DFT code, 2 runs (25 to 27 atoms): 57 to 88 s each on one H200.", "PBE0 single points without and with spin–orbit coupling, in the DFT code (2 atoms): 3 s on 4 vCPUs (AMD EPYC).", "CCSD(T) in a triple-zeta basis, and MP2 in a quadruple-zeta one, in the DFT code (2 atoms): 3 s on 4 vCPUs (AMD EPYC).", "PBE0-D3(BJ) single points of the two unrelaxed fragments, in the DFT code (25 atoms): 75 s on 8 vCPUs (AMD EPYC)."]}